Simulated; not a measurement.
{"formula": "SrPdAuGa2", "space_group": "P4/nmm", "property": "orbital make-up of the electronic states", "method": {"name": "r²SCAN, with Löwdin's projections of the states", "program": "our DFT code", "known_error": "In our tests on 61 crystals, our DFT code and VASP agreed within 0.05 eV on a centre and 1 point on a share nine times in ten, but another choice of orbitals often changes a share by 10 to 60% of itself, and typically moves a centre by 0.1 eV, or by 0.3 for an early metal's d and 0.7 for a metal's p."}, "notes": ["Our DFT code projects the states on free atoms' orbitals, made orthogonal by Löwdin's method, and our own script averages over energy, so counts and shares are approximate.", "A shell's centre is the mean energy of the middle 80% of its filled states, over all its element's atoms, and its marks are the means around their 10% and 90% points. Its count includes its share of the bonds, so a formally empty shell has one too.", "Energies are from the Fermi level, and states are counted down to −12 eV, or −17 for Ga 4s and Ga 4p. A shell may have gaps between its marks, so its centre is a mean and needn't be a level. Weight in a distant band can pull a mark far out, and the centre too.", "Densities of states are of both spins, and are converged to about 5%, except beside narrow peaks and in dips. Those at the Fermi level are averaged over about 0.1 eV, so beside a steep edge they take in its tail.", "The rest of the states lies in shells that aren't named, such as most elements' outer s, or in no orbital, as between the atoms. Most metals' empty p shells aren't projected on, so their neighbours' counts and shares take in part of that weight.", "The empty d shell of Sr is projected on for the shares, and not for the counts.", "The d shell of Sr is wide enough to take in part of the neighbours' states, so its weight at the Fermi level can be too high.", "These states are calculated without spin–orbit coupling, which would split Au 5d."], "structure": {"origin_choice": 2, "cell": {"a": 4.474, "c": 10.331}, "sites": [["Sr", "2c", 0.25, 0.25, 0.2451], ["Pd", "2a", 0.75, 0.25, 0], ["Au", "2c", 0.25, 0.25, 0.6361], ["Ga", "2b", 0.75, 0.25, 0.5], ["Ga", "2c", 0.25, 0.25, 0.8883]], "relaxed_in": "r²SCAN", "starting_structure": "a calculated one from the Open Quantum Materials Database"}, "values": {"filled_shells": {"Pd 4d": {"electrons_per_atom": 9.4, "centre_eV": -3.35, "lower_mark_eV": -4.7, "upper_mark_eV": -2.3}, "Au 5d": {"electrons_per_atom": 9.6, "centre_eV": -5.15, "lower_mark_eV": -6.1, "upper_mark_eV": -4.0}, "Ga 4s": {"electrons_per_atom": 1.4, "centre_eV": -6.36, "lower_mark_eV": -8.7, "upper_mark_eV": -1.6}, "Ga 4p": {"electrons_per_atom": 2.4, "centre_eV": -2.89, "lower_mark_eV": -6.4, "upper_mark_eV": -0.4}}, "states_at_the_fermi_level_per_eV_per_atom": 0.39, "mean_states_per_eV_per_atom_in_ranges_from_the_fermi_level": {"−1.5 to 0 eV": 0.4, "−0.3 to 0 eV": 0.43, "0 to 0.3 eV": 0.44, "0 to 1.5 eV": 0.41}, "shares_at_the_fermi_level_percent": {"Ga 4p": 50, "Sr 4d": 19, "Pd 4d": 11, "Ga 4s": 5, "Au 5d": 5, "the rest": 10}, "states_at_the_fermi_level_per_eV_per_atom_of_its_element": {"Sr 4d": 0.37, "Pd 4d": 0.22, "Au 5d": 0.091, "Ga 4s": 0.053, "Ga 4p": 0.48}}, "ground_state": {"method": "r²SCAN", "program": "our DFT code", "energy_above_hull_meV_per_atom": 0, "magnetic_order": "none"}, "notes_on_the_results": {"notes": ["Within 1.5 eV of the Fermi level the density of states, per eV and atom and averaged over about 0.1 eV, is highest (0.54) at −0.40 eV. Within 1.5 eV of the Fermi level it is lowest (0.26) at the lower end of that range."]}, "run_times": {"this_property": ["Our DFT code, r²SCAN single point with density of states, 2 runs (10 atoms, 256 k-points, 1,575-point k-mesh for the density of states): 21 to 23 s each on 16 vCPUs (AMD EPYC).", "Of these, the runs added for the analysis of the shells (methods run: r²SCAN) used 6.1 vCPU-minutes.", "Of these, the runs added for the analysis of the Fermi level (methods run: r²SCAN) used 5.6 vCPU-minutes.", "A calculation may also rest on runs that weren't added for it."]}}